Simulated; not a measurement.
{"material": "P4/mmm CoPt(001) on R-3c LaCuO₃(01-12)", "family": "joints between two conductors", "design": {"substrate": "LaCuO3", "film": "CoPt", "fit": 1}, "method": "One abrupt interface between two stoichiometric slabs in vacuum, at 0 K, with the film strained to the substrate. Each crystal was relaxed beforehand in r²SCAN+rVV10 in VASP. The learned potential PET-MAD ranked its faces and endings, and with D3 chose the arrangement, and but for a ferromagnet set the film's thinning and inner displacements and each slab's far face, which DFT holds as they are. r²SCAN+rVV10 in our DFT code (PAW, 480 eV, dipole correction) relaxed up to 6 Å on each side of the interface, and the same atoms of each slab alone, for up to three pairs of endings. The values are those of the pair with the highest work of separation less what its two cuts cost in the potential.", "check_against_measurements": {"summary": "The works were compared with published values for 30 pairs. The 6 pairs of solid elements, whose values rest on estimated surface energies, were 0.27 J/m² off (root mean square), but the 24 of a metal on a carbide, nitride or boride, mostly measured as liquid drops and then raised by 28% (the median by which the solid metals' calculated surface energies exceed their liquids' measured surface tensions), were 1.3 J/m² too high on average, and their differences hardly beat predicting none (1.15 against 1.26 J/m²). The work functions of 41 faces, nearly all of elements, were 0.31 eV off, and 0.11 eV too low on average. Works between other compounds, and the distance, are unchecked. About a fifth of the library was added after this comparison: most of its magnets, ordered alloys and semimetals, every crystal of over 24 atoms, and those with Pr, Nd or a noble gas.", "properties": {"work of separation": {"bar": "missed, with an error in a change of 1.18 J/m², against a bar of 0.45 and 1.44 for predicting no change", "least_change_taken_as_resolved": "1.45 J/m²"}, "contact potential": {"bar": "missed, with an error in a change of 0.41 eV, against a bar of 0.30 and 0.82 for predicting no change", "least_change_taken_as_resolved": "0.45 eV"}}}, "warnings": ["Nothing tests whether the two crystals would react, or whether this interface could be grown. Other faces, endings or oxygen contents can give very different values."], "caution": "Some of these results are doubtful; see the notes after them.", "substrate": {"formula": "LaCuO3", "space_group": "R-3c", "lattice_lengths_A": [5.47, 5.47, 13.144], "face": "(01-12)", "cells_in_the_ending": 1, "outer_planes_before_relaxing": "Cu₂O₂, O₂ at 0.4 Å, La₂O₂ at 2.1 Å", "bare_work_function_eV": 6.4}, "film": {"formula": "CoPt", "space_group": "P4/mmm", "lattice_lengths_A": [2.672, 2.672, 3.711], "face": "(001)", "cells_in_the_ending": 1, "outer_planes_before_relaxing": "Co, Pt at 1.9 Å", "bare_work_function_eV": 4.41}, "fit": "4 cells of CoPt(001) on 1 of LaCuO₃(01-12), with [010] along [01-1-1], in 29.5 Å² and 62 atoms; the film is strained by +2.4% and +1.1% in the plane and −1.9% along its normal", "values": {"work_of_separation_J_per_m2": 4.76, "shortest_distance_across_A": 1.82, "contact_potential_eV": -1.99}, "standard_errors": {}, "definitions": {"work_of_separation_J_per_m2": "The energy to part the interface into two relaxed slabs, with the film still strained.", "shortest_distance_across_A": "The shortest distance between an atom of the substrate and one of the film.", "contact_potential_eV": "The film's work function less the substrate's, on the bare faces that join."}, "search": ["the learned potential PET-MAD, with D3's dispersion, relaxed 32 placings of 4 pairs of endings, and has a work of separation of 4.82 J/m² for this one", "LaCuO₃ ends, before relaxing and in one cell of its face, in Cu₂O₂, O₂ at 0.4 Å, La₂O₂ at 2.1 Å", "CoPt ends, before relaxing and in one cell of its face, in Co, Pt at 1.9 Å", "the potential has no spin, and was given Ni in place of Co", "in the search, ferromagnetic CoPt kept its bulk's structure throughout"], "other_endings": [], "bonding": "shortest distance across 1.82 Å (Co–O, the film's atom first); contacts within 1.17 times their covalent radii and 0.7 Å of both atoms' shortest: Co–O 20.3 per nm² at 1.82–1.97 Å, Co–Cu 13.5 per nm² at 2.46–2.48 Å", "structure": {"cell_A": [[5.401, 0.0, 0.0], [0.0, 5.47, 0.0], [0.0, 0.0, 38.4]], "symbols": "La La O O O O Cu Cu O O La La O O O O Cu Cu O O La La O O O O Cu Cu O O Pt Co Pt Co Pt Co Pt Co Pt Co Pt Co Pt Co Pt Co Pt Co Pt Co Pt Co Pt Co Pt Co Pt Co Pt Co Pt Co", "substrate_atoms": 30, "positions_from_the_learned_potential_A": [[5.2, 2.62, 7.45], [2.49, 0.12, 7.45], [5.37, 0.29, 7.01], [2.65, 2.45, 7.02], [1.13, 3.99, 8.92], [3.83, 4.22, 8.91], [5.28, 5.45, 9.12], [2.58, 2.76, 9.12], [4.04, 1.47, 9.26], [1.34, 1.27, 9.27], [2.58, 5.46, 11.16], [5.28, 2.74, 11.17], [2.62, 2.99, 11.06], [5.31, 5.21, 11.06], [3.82, 1.23, 12.82], [1.13, 1.53, 12.98], [2.64, 2.76, 13.02], [5.31, 5.47, 13.01], [1.43, 4.27, 13.24], [4.15, 3.94, 13.09], [5.36, 2.72, 14.89], [2.65, 0.06, 14.9], [5.08, 0.21, 14.98], [2.87, 2.61, 14.98], [1.09, 3.88, 16.77], [3.73, 5.1, 17.41], [0.02, 0.07, 16.87], [2.58, 2.82, 16.87], [4.27, 2.38, 17.42], [1.5, 1.14, 16.82], [2.64, 2.4, 31.39], [1.29, 3.77, 29.57], [2.64, 2.4, 27.75], [1.29, 3.77, 25.93], [2.64, 2.4, 24.1], [1.29, 3.77, 22.28], [2.64, 2.4, 20.46], [1.29, 3.77, 18.64], [5.34, 2.4, 31.39], [3.99, 3.77, 29.57], [5.34, 2.4, 27.75], [3.99, 3.77, 25.93], [5.34, 2.4, 24.1], [3.99, 3.77, 22.28], [5.34, 2.4, 20.46], [3.99, 3.77, 18.64], [2.64, 5.14, 31.39], [1.29, 1.03, 29.57], [2.64, 5.14, 27.75], [1.29, 1.03, 25.93], [2.64, 5.14, 24.1], [1.29, 1.03, 22.28], [2.64, 5.14, 20.46], [1.29, 1.03, 18.64], [5.34, 5.14, 31.39], [3.99, 1.03, 29.57], [5.34, 5.14, 27.75], [3.99, 1.03, 25.93], [5.34, 5.14, 24.1], [3.99, 1.03, 22.28], [5.34, 5.14, 20.46], [3.99, 1.03, 18.64]], "relaxed_positions_A": [[5.2, 2.62, 7.45], [2.49, 0.12, 7.45], [5.37, 0.29, 7.01], [2.65, 2.45, 7.02], [1.13, 3.99, 8.92], [3.83, 4.22, 8.91], [5.28, 5.45, 9.12], [2.58, 2.76, 9.12], [4.04, 1.47, 9.26], [1.34, 1.27, 9.27], [2.58, 5.46, 11.16], [5.28, 2.74, 11.17], [2.62, 2.99, 11.06], [5.31, 5.21, 11.06], [3.82, 1.23, 12.79], [1.13, 1.53, 12.94], [2.65, 2.75, 13.02], [5.31, 5.47, 13.03], [1.44, 4.28, 13.24], [4.16, 3.94, 13.12], [5.37, 2.7, 14.92], [2.67, 0.03, 14.96], [5.1, 0.26, 15.0], [2.85, 2.55, 14.97], [1.13, 3.87, 16.74], [3.66, 5.05, 17.33], [0.01, 0.04, 16.92], [2.64, 2.82, 16.88], [4.35, 2.34, 17.36], [1.5, 1.13, 16.91], [2.65, 2.42, 31.43], [1.3, 3.79, 29.61], [2.65, 2.42, 27.79], [1.3, 3.79, 25.97], [2.65, 2.42, 24.15], [1.3, 3.79, 22.33], [2.65, 2.43, 20.49], [1.22, 3.82, 18.65], [5.35, 2.42, 31.43], [4.0, 3.79, 29.61], [5.35, 2.42, 27.79], [4.0, 3.79, 25.97], [5.35, 2.42, 24.15], [3.99, 3.8, 22.32], [5.36, 2.42, 20.52], [4.04, 3.77, 18.67], [2.65, 5.16, 31.43], [1.3, 1.06, 29.61], [2.65, 5.16, 27.79], [1.3, 1.06, 25.97], [2.65, 5.16, 24.15], [1.29, 1.05, 22.35], [2.63, 5.14, 20.51], [1.35, 1.09, 18.72], [5.35, 5.16, 31.43], [4.0, 1.06, 29.61], [5.35, 5.16, 27.79], [4.0, 1.06, 25.97], [5.35, 5.16, 24.15], [4.0, 1.07, 22.32], [5.34, 5.17, 20.49], [3.94, 1.02, 18.65]], "largest_force_eV_per_A": 0.054}, "notes_on_the_results": {"known_limit": "The crystals have begun to react or mix, which the values include, where atoms have lost at least half of their shortest bonds to their own crystal and are bonded to the other: 1 O of LaCuO₃ (from Cu to Co)."}, "run_times": ["structure search with the learned potential PET-MAD and D3 (62 atoms): 137 s on 16 vCPUs (AMD EPYC).", "r²SCAN+rVV10 relaxation of a slab in our DFT code, 3 runs (30 to 62 atoms): 43 to 1,415 s each on 16 vCPUs (AMD EPYC).", "r²SCAN+rVV10 single point of a slab in our DFT code, 3 runs (30 to 62 atoms): 25 to 508 s each on 16 vCPUs (AMD EPYC)."]}